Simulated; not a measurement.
{"material": "AlN with Sc on 41.7% of the cation sites, with the dopants filling adjacent basal planes in turn, stress-free", "wanted": "its permittivity, stiffness and piezoelectric constants", "series": ["AlN with 20 Sc on cation sites, in a cell of 48 formula units, stress-free: the dopants' arrangement changes", "AlN with n Sc on cation sites, in a cell of 48 formula units, with the dopants filling adjacent basal planes in turn, stress-free: the number n changes"], "method": "Plane-wave PAW DFT in our DFT code, at 0 K, in a neutral periodic cell of 48 formula units, Al28Sc20N48, with a smooth cutoff centred at 570 eV (510 in HSE06). Structures were searched with the learned potential PET-MAD, and relaxed on the forces of r²SCAN+rVV10. The cell's a and c are relaxed, and it keeps its hexagonal shape. Values in r²SCAN, PBEsol, LDA and HSE06 are each relaxed again in that functional, on its own lattice. Gaps are between the last filled and the first empty level on four k-points that include Γ, after a search for lower electronic states. Optical permittivities and Born charges are by perturbation theory, on k-points that our DFT code refines. The ions' harmonic response, the stiffness and the Berry phases are by finite differences on the k-point (¼, ¼, ¼), and in HSE06 on those four points.", "definitions": "Permittivities are relative and at fixed strain, stiffnesses are at fixed field, and piezoelectric constants are the proper ones. All are those of one domain, with no part from moving walls, hopping defects or a change of phase. Axis 3 is c, from a cation to the anion that it bonds along c, and the tensors are averaged about it. d33f = e33/C33 and e31f = e31 − e33·C13/C33 are a clamped film's, kt² = e33²/(e33² + ε₀·ε33·C33), and the sound speed is the longitudinal one at open circuit. The effective polar frequency is that at which one vibration with all the Born charges' strength would give the ions' part of the permittivity. The shifts are means along axis 3, for a field or a strain along it, and linearity is tested only there. Coordinations are Hoppe's effective ones.", "known_errors": ["Mean errors of r²SCAN+rVV10 against measurements at room temperature, with marks that were set beforehand: undoped wurtzites' stiffness, 5% on 15 values (mark 10%); undoped wurtzites' piezoelectric constants, 17% on 6 values (mark 20%); undoped wurtzites' static permittivity, 8% on 5 values (mark 15%); AlScN's stiffness, 5% on 14 values (mark 10%) and 8% on 6 changes with doping (mark 50%); AlScN's piezoelectric constants e, 10% on 11 values (mark 20%) and 22% on 2 changes with doping (mark 50%); AlScN's piezoelectric constants d, 13% on 7 values (mark 30%); d33 in wurtzite alloys other than AlScN, 57% on 4 values (mark 30%), which misses; their gain in d33, 37% on 6 changes with doping (mark 50%); AlN alloys' coupling, 36% on 7 values (mark 30%) and 65% on 2 changes with doping (mark 50%), which misses; AlN alloys' sound speed, 6% on 5 values (mark 7%) and 20% on 3 changes with doping (mark 50%); AlN alloys' static permittivity, 19% on 8 values (mark 20%); wurtzites' optical permittivity, 12% on 11 values (mark 10%) and 37% on 5 changes with doping (mark 50%), which misses.", "For AlN and its alloys alone, the sizes were off by these amounts: static permittivity −35 to +15% (9 values); constants e −13 to +24% (14 values); constants d −22 to +28% (9 values); coupling −4 to +94% (7 values); stiffness −16 to +14% (19 values); optical permittivity −6 to −3% (3 values).", "Most alloys' measured values are films' or resonators', and laboratories differ by up to about half, so that error may not all be the method's. Strained films, GaN's piezoelectric constants and hosts other than AlN, GaN and ZnO weren't checked against measurements.", "Against denser k-meshes, in three alloys, the semilocal permittivities, stiffnesses and e33 moved by 0.2% at most, and the shears' e by under 2%.", "In 8 polar cells VASP, along our DFT code's patterns of shifts, differed on average by 12.6% in the ions' part of ε33, 1.2% in e33 and 0.3% in C33.", "In 12 nitride alloys, the standard deviation between two or three quasi-random arrangements was 0 to 8% in e33, 1 to 12% in d33f and 0 to 5% in ε33."], "phases": {"wurtzite": {"static_permittivity_33": {"r²SCAN+rVV10": 11.42, "r²SCAN": 11.45, "PBEsol": 12.4, "LDA": 12.16, "HSE06": 11.24}, "static_permittivity_11": {"r²SCAN+rVV10": 10.05, "r²SCAN": 10.1, "PBEsol": 10.61, "LDA": 10.41, "HSE06": 9.81}, "optical_permittivity_33": {"r²SCAN+rVV10": 5.22, "r²SCAN": 5.19, "PBEsol": 5.74, "LDA": 5.69, "HSE06": 4.94}, "optical_permittivity_11": {"r²SCAN+rVV10": 5.22, "r²SCAN": 5.2, "PBEsol": 5.68, "LDA": 5.65, "HSE06": 4.93}, "e33_C_per_m2": {"r²SCAN+rVV10": 1.72, "r²SCAN": 1.65, "PBEsol": 1.88, "LDA": 1.97, "HSE06": 1.73}, "e31_C_per_m2": {"r²SCAN+rVV10": -0.53, "r²SCAN": -0.51, "PBEsol": -0.57, "LDA": -0.59, "HSE06": -0.54}, "e15_C_per_m2": {"r²SCAN+rVV10": -0.34, "r²SCAN": -0.32, "PBEsol": -0.33, "LDA": -0.35, "HSE06": -0.32}, "d33_pm_per_V": {"r²SCAN+rVV10": 12.9, "r²SCAN": 11.9, "PBEsol": 16.9, "LDA": 17.9, "HSE06": 12.8}, "d31_pm_per_V": {"r²SCAN+rVV10": -5.3, "r²SCAN": -4.9, "PBEsol": -6.8, "LDA": -7.2, "HSE06": -5.2}, "d15_pm_per_V": {"r²SCAN+rVV10": -4.7, "r²SCAN": -4.4, "PBEsol": -4.7, "LDA": -4.8, "HSE06": -4.2}, "d33f_pm_per_V": {"r²SCAN+rVV10": 7.18, "r²SCAN": 6.81, "PBEsol": 8.69, "LDA": 8.85, "HSE06": 7.2}, "e31f_C_per_m2": {"r²SCAN+rVV10": -1.47, "r²SCAN": -1.38, "PBEsol": -1.7, "LDA": -1.82, "HSE06": -1.47}, "thickness_coupling_kt2_percent": {"r²SCAN+rVV10": 10.9, "r²SCAN": 10.0, "PBEsol": 12.9, "LDA": 13.9, "HSE06": 11.1}, "C33_GPa": {"r²SCAN+rVV10": 240, "r²SCAN": 242, "PBEsol": 216, "LDA": 222, "HSE06": 240}, "C11_GPa": {"r²SCAN+rVV10": 296, "r²SCAN": 295, "PBEsol": 281, "LDA": 294, "HSE06": 298}, "C12_GPa": {"r²SCAN+rVV10": 126, "r²SCAN": 123, "PBEsol": 125, "LDA": 133, "HSE06": 126}, "C13_GPa": {"r²SCAN+rVV10": 131, "r²SCAN": 128, "PBEsol": 130, "LDA": 139, "HSE06": 130}, "C44_GPa": {"r²SCAN+rVV10": 73, "r²SCAN": 73, "PBEsol": 71, "LDA": 73, "HSE06": 77}, "sound_speed_along_c_km_per_s": {"r²SCAN+rVV10": 8.94, "r²SCAN": 8.96, "PBEsol": 8.57, "LDA": 8.64, "HSE06": 8.95}, "gap_eV": {"r²SCAN+rVV10": 3.65, "r²SCAN": 3.68, "PBEsol": 3.23, "LDA": 3.19, "HSE06": 4.59}, "lattice_constants_A": {"r²SCAN+rVV10": [3.269, 5.163], "r²SCAN": [3.272, 5.175], "PBEsol": [3.273, 5.141], "LDA": [3.247, 5.096], "HSE06": [3.272, 5.155]}, "what_explains_them_in_r²SCAN+rVV10": {"c_over_a": 1.579, "mean_u": 0.3856, "least_and_most_buckling_of_a_column_A": [0.55, 0.68], "volume_per_cation_site_A3": 23.89, "density_g_per_cm3": 3.37, "by_element": {"Sc": {"coordination": 3.9, "bond_A": 2.046, "bader_charge_e": 1.85, "born_charge_11_33_e": [3.17, 2.86], "shift_against_N_pm_per_MV_per_cm": 0.3, "shift_against_N_pm_per_percent_of_strain": 1.37}, "Al": {"coordination": 4.0, "bond_A": 1.93, "bader_charge_e": 2.49, "born_charge_11_33_e": [2.6, 2.93], "shift_against_N_pm_per_MV_per_cm": 0.26, "shift_against_N_pm_per_percent_of_strain": 1.06}, "N": {"coordination": 3.9, "bond_A": 1.971, "bader_charge_e": -2.22, "born_charge_11_33_e": [-2.84, -2.9]}}, "effective_polar_frequency_11_33_per_cm": [591, 536], "ions'_part_of_the_permittivity_33": {"linear": 6.2, "between fields of ±1 MV/cm": 6.19}, "with_the_ions_clamped": {"e33_C_per_m2": -0.58, "C33_GPa": 350}, "ions'_part_of_e33_C_per_m2": {"linear": 2.31, "between strains of ±0.5%": 2.31}}}}, "changes": {"from": "AlN with Sc on 41.7% of the cation sites, stress-free", "the wurtzite phase's static permittivity along c": {"r²SCAN+rVV10": -2.65, "r²SCAN": -2.41, "PBEsol": -3.02, "LDA": -3.58, "HSE06": -2.58, "methods_agree_on_the_sign": "yes"}, "the wurtzite phase's e33, in C/m²": {"r²SCAN+rVV10": -1.16, "r²SCAN": -1.04, "PBEsol": -1.29, "LDA": -1.55, "HSE06": -1.13, "methods_agree_on_the_sign": "yes"}, "the wurtzite phase's d33 with its plane clamped, in pm/V": {"r²SCAN+rVV10": -9.97, "r²SCAN": -8.47, "PBEsol": -13.69, "LDA": -17.08, "HSE06": -9.77, "methods_agree_on_the_sign": "yes"}, "the wurtzite phase's thickness coupling kt², in %": {"r²SCAN+rVV10": -17.5, "r²SCAN": -15.1, "PBEsol": -21.3, "LDA": -25.7, "HSE06": -17.3, "methods_agree_on_the_sign": "yes"}, "the wurtzite phase's C33, in GPa": {"r²SCAN+rVV10": 72, "r²SCAN": 66, "PBEsol": 74, "LDA": 86, "HSE06": 71, "methods_agree_on_the_sign": "yes"}}, "r²SCAN+rVV10_structure_of_the_wurtzite_phase": {"cell_A": [[9.806, 0.0, 0.0], [0.0, 11.323, 0.0], [0.0, 0.0, 10.326]], "fractional_positions": {"Sc": "0.9977 0.9978 0.9898; 0.1663 0.2498 0.9832; 0.9966 0.1642 0.2579; 0.1659 0.4186 0.2571; 0.9988 0.5032 0.9904; 0.1657 0.7481 0.9903; 0.1659 0.9138 0.2573; 0.3364 0.9992 0.9903; 0.5009 0.2515 0.9916; 0.3353 0.1677 0.2588; 0.3356 0.4990 0.9913; 0.5004 0.7519 0.9890; 0.3347 0.6668 0.2595; 0.6674 0.9968 0.9973; 0.8327 0.2500 0.9828; 0.6667 0.1642 0.2589; 0.8293 0.4194 0.2582; 0.6645 0.5005 0.9908; 0.8355 0.7511 0.9976; 0.6661 0.6710 0.2601", "Al": "0.9992 0.9987 0.5093; 0.1664 0.2501 0.5133; 0.9996 0.1649 0.7405; 0.1666 0.4184 0.7414; 0.9989 0.6697 0.2613; 0.9999 0.5013 0.5088; 0.1660 0.7493 0.5094; 0.9988 0.6680 0.7414; 0.1671 0.9159 0.7418; 0.5003 0.4173 0.2600; 0.3344 0.9992 0.5087; 0.5006 0.2512 0.5087; 0.3350 0.1663 0.7408; 0.5003 0.4166 0.7416; 0.5033 0.9159 0.2609; 0.3344 0.4993 0.5086; 0.5000 0.7512 0.5102; 0.3337 0.6664 0.7407; 0.5016 0.9172 0.7415; 0.6674 0.9985 0.5045; 0.8330 0.2504 0.5138; 0.6655 0.1644 0.7413; 0.8327 0.4184 0.7408; 0.8328 0.9131 0.2623; 0.6651 0.5004 0.5091; 0.8347 0.7505 0.5049; 0.6681 0.6678 0.7412; 0.8321 0.9153 0.7413", "N": "0.9874 0.9928 0.1963; 0.1647 0.2485 0.1880; 0.9996 0.1669 0.4645; 0.1664 0.4161 0.4620; 0.9991 0.9981 0.6928; 0.1668 0.2503 0.6967; 0.9995 0.1637 0.9219; 0.1661 0.4195 0.9240; 0.9966 0.5137 0.1970; 0.1571 0.7426 0.1965; 0.0009 0.6666 0.4503; 0.1668 0.9163 0.4614; 0.9998 0.5019 0.6923; 0.1660 0.7494 0.6929; 0.9978 0.6689 0.9213; 0.1677 0.9161 0.9252; 0.3467 0.9951 0.1973; 0.5018 0.2606 0.1982; 0.3329 0.1670 0.4634; 0.5002 0.4168 0.4500; 0.3346 0.9991 0.6925; 0.5008 0.2507 0.6920; 0.3359 0.1662 0.9233; 0.5004 0.4164 0.9209; 0.3441 0.4950 0.1978; 0.4991 0.7618 0.1947; 0.3337 0.6667 0.4634; 0.4998 0.9162 0.4501; 0.3346 0.4994 0.6920; 0.5005 0.7512 0.6936; 0.3340 0.6659 0.9236; 0.5027 0.9178 0.9213; 0.6686 0.9866 0.2066; 0.8319 0.2510 0.1871; 0.6677 0.1672 0.4623; 0.8329 0.4165 0.4633; 0.6671 0.9985 0.6883; 0.8326 0.2500 0.6971; 0.6644 0.1624 0.9246; 0.8325 0.4192 0.9231; 0.6538 0.4993 0.1972; 0.8440 0.7546 0.2066; 0.6659 0.6671 0.4627; 0.8344 0.9166 0.4503; 0.6653 0.5005 0.6925; 0.8342 0.7504 0.6885; 0.6695 0.6683 0.9251; 0.8310 0.9147 0.9220"}}, "run_times": ["one phase's search with PET-MAD, and its r²SCAN+rVV10 relaxations in our DFT code, 2 runs (96 atoms): 108 to 280 s each on 8 vCPUs (AMD EPYC).", "r²SCAN+rVV10 relaxations and responses to fields and strains, for 1 phase, in our DFT code (96 atoms): 711 s on 16 vCPUs (AMD EPYC).", "the phases relaxed again in r²SCAN, in our DFT code, with steps from PET-MAD (96 atoms): 55 s on 8 vCPUs (AMD EPYC).", "r²SCAN relaxations and responses to fields and strains, for 1 phase, in our DFT code (96 atoms): 499 s on 16 vCPUs (AMD EPYC).", "the phases relaxed again in PBEsol, in our DFT code, with steps from PET-MAD (96 atoms): 53 s on 8 vCPUs (AMD EPYC).", "PBEsol relaxations and responses to fields and strains, for 1 phase, in our DFT code (96 atoms): 272 s on 16 vCPUs (AMD EPYC).", "the phases relaxed again in LDA, in our DFT code, with steps from PET-MAD (96 atoms): 57 s on 8 vCPUs (AMD EPYC).", "LDA relaxations and responses to fields and strains, for 1 phase, in our DFT code (96 atoms): 297 s on 16 vCPUs (AMD EPYC).", "HSE06 relaxations and responses to fields and strains, for 1 phase, in our DFT code (96 atoms): 141 s on one H200."]}